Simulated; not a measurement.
{"formula": "La3SiSb", "space_group": "Cmmm", "property": "optical response and colour of a metal", "method": {"name": "r²SCAN+rVV10", "program": "dft", "known_error": "In our tests on 21 metals, its reflectance near 633 nm missed the measured one by 4 percentage points in the median, but by 19 to 28 in copper, TiN and AuAl₂, and in an earlier test by 38 in VN."}, "notes": ["The spectrum is that of independent particles, without local fields or spin–orbit coupling. The free electrons' damping isn't calculated, but taken as 0.1 eV. The transitions between bands are smeared by 0.1 eV, and their lifetimes, which would smooth peaks and dips, are left out.", "A reflectance is a flat surface's at normal incidence, and the colour is that of its mirror reflection in daylight. They and ε are means over polarisations. The film is free-standing and has that mean ε, and the sunlight is AM1.5G. The sphere is far smaller than the wavelength, and a value for a range is a mean over photon energy.", "r²SCAN+rVV10 misplaces the f levels of La, so the transitions from or to them are unreliable.", "The lowest plasmon is taken as the first energy at which ε₁ rises through zero with an ε₂ under 2, or under 5 if that zero is sharp. The strongest peak of energy loss can lie far higher. Over 8 eV ε₁ often grazes zero, so the plasmon can be many eV wide, and another zero could have counted. Its energy hasn't been tested against measurement."], "values": {"unscreened_plasma_energy_of_free_electrons_eV": 1.78, "least_unscreened_plasma_energy_over_polarisations_eV": 1.08, "polarisation_of_plasmon_and_onset": "along c", "lowest_plasmon_eV": 13.2, "interband_onset_eV": null, "reflectance_percent": {"450 nm": 46, "550 nm": 49, "633 nm": 48, "650 nm": 48}, "permittivity_at_633_nm": {"ε1": 6.2, "ε2": 18}, "interband_ε2": {"0.5 eV": 43, "0.75 eV": 24, "1 eV": 20, "1.25 eV": 17, "1.5 eV": 16, "2 eV": 18, "3 eV": 12, "5 eV": 8.1}, "colour_CIELAB": {"L*": 75, "a*": -2, "b*": 3, "C*": 3}, "sunlight_absorbed_by_an_opaque_piece_percent": 51, "daylight_through_a_10_nm_film_percent": 26, "width_of_hyperbolic_range_eV": 0.0, "absorption_of_a_small_sphere_in_water_um2_per_um3": {"400 to 700 nm": 15, "700 to 1350 nm": 5.8}, "mean_interband_ε2_from_800_to_2500_nm": 22}, "structure": {"cell": {"a": 12.011, "b": 11.971, "c": 4.276}, "sites": [["La", "4e", 0.25, 0.25, 0], ["La", "4h", 0.1615, 0, 0.5], ["La", "4j", 0, 0.3633, 0.5], ["Si", "4g", 0.346, 0, 0], ["Sb", "4i", 0, 0.1529, 0]], "relaxed_in": "r²SCAN+rVV10", "starting_structure": "a calculated one, made by putting other elements into a structure from the Materials Project or the Crystallography Open Database and relaxing it with the learned potential PET-OMat"}, "ground_state": {"method": "r²SCAN+rVV10", "program": "dft", "energy_above_hull_meV_per_atom": 35, "magnetic_order": "none"}, "notes_on_the_results": {"notes": ["The free electrons' plasma energy is 1.78 eV (1.4 along a, 1.1 along b and 2.5 along c). The plasmon is given for light polarised along c, where the crystal conducts best. That polarisation's ε₁ first rises through zero at 1.22 eV, but with an ε₂ of 14 that is too damped to count as a plasmon. The lowest zero that is sharp, or has little loss, is the plasmon at 13.20 eV.", "For light polarised along c, the ε₂ of the transitions between bands is already over 1 at 0.3 eV, the lowest energy that is looked at, so no onset is given. A clear window, in which it stays under 1 just above the plasmon, is looked for only where the plasmon lies under 5 eV.", "The absorption of a small sphere of it in water has no strong, clear peak between 0.5 and 5 eV, but rises to 57 μm² per μm³ by 5 eV. The sphere's plasmon needs ε₁ near −3.5 and a small ε₂.", "From 4.21 eV to 5.42 eV, ε₁ is negative for one polarisation and positive for another, and that is the widest of several such stretches. But to count as hyperbolic it has to be larger in size than ε₂ in both, and no such range is 0.05 eV wide. Within that stretch it comes nearest at 4.52 eV, where ε is 1.9 + 7.2i along a, −1.2 + 8.4i along b and 0.52 + 6.9i along c."]}, "run_times": {"this_property": ["r²SCAN+rVV10 single point with independent-particle optics (10 atoms, 192 k-points, 96-point k-mesh for the optics, 208 bands, k·p interpolation between the k-points): 4.3 min on 4 vCPUs (AMD EPYC)."]}}